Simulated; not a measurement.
{"series": "A molecule breaks one of a surface atom's bonds (the etchant: X₂; the proton's relay: none; the surface: Si(100)-(2×1), with one X on each dimer atom; the site: 1; the bond: to *Si (a back bond); the atom's end groups: X; the atom's bonds to the solid: 3)", "what_changes": "the halogen X", "about": "These values are gathered from the members' own records, and the series may have further members that aren't given here. A pair of members is compared in the methods that have both. The methods disagree on it if two put it in opposite orders, each by more than any stated margin, and it's otherwise too close to tell if one is within that margin. Signs are counted likewise. A percentage is null where the mean size is within the margin. Agreement between methods doesn't show that they're right.", "quantities": [{"quantity": "the reaction energy, in eV", "methods_and_checks": [{"for": ["F", "Cl"], "about": "Plane-wave PAW DFT on slabs in the DFT code, with no zero-point terms. A learned potential proposed the structures, r²SCAN+rVV10 converged them, and any other method is a single point on those. Where 17 saddles from the same search were set against experiments, mostly for small molecules on silicon and metals, r²SCAN+rVV10's energy from the gas was off by 0.38 eV on average (70% of their mean size), and too low in 16. Against seven measured activation energies of eliminations from silanes, halodisilanes and germanes in the gas, r²SCAN+rVV10 with zero-point terms was off by 0.18 eV on average (8%), and missed our mark on the changes between like reactions (0.28 eV off, or about 100% of their mean size). On those molecules ωB97M-V (7%) and CCSD(T) (5%) met our marks. The highest step of one atom's removal didn't predict the measured activation energies of eight whole etches of Si and SiO₂, and missed our mark. Three of those, all by halogens or their atoms, had a stage for which no path to a stable product was found, and the other five were off by 0.8 eV on average (about 80%). RPBE has no dispersion term, so can put a state that dispersion binds, as it does a large adsorbed molecule, far too high. The methods' agreement is therefore also counted without it."}, {"for": ["Br"], "about": "Plane-wave PAW DFT on slabs in the DFT code, with no zero-point terms. A learned potential proposed the structures, r²SCAN+rVV10 converged them, and any other method is a single point on those. Where 17 saddles from the same search were set against experiments, mostly for small molecules on silicon and metals, r²SCAN+rVV10's energy from the gas was off by 0.38 eV on average (70% of their mean size), and too low in 16. Against seven measured activation energies of eliminations from silanes, halodisilanes and germanes in the gas, r²SCAN+rVV10 with zero-point terms was off by 0.18 eV on average (8%), and missed our mark on the changes between like reactions (0.28 eV off, or about 100% of their mean size). On those molecules ωB97M-V (7%) and CCSD(T) (5%) met our marks. The highest step of one atom's removal didn't predict the measured activation energies of eight whole etches of Si and SiO₂, and missed our mark. Three of those, all by halogens or their atoms, had a stage for which no path to a stable product was found, and the other five were off by 0.8 eV on average (about 80%). RPBE has no dispersion term, so can put a state that dispersion binds, as it does a large adsorbed molecule, far too high. The methods' agreement is therefore also counted without it. A value “on a cluster” is a hybrid's on the slab, corrected to the named method on a cluster that is cut from it, and so isn't independent of that hybrid's."}], "members": [{"member": "F", "note": "Its own record lists a doubt. A search for the etchant's first reaction there has a record of its own.", "r²SCAN+rVV10": -7.22, "HSE06-D3(BJ)": -6.89, "rev-vdW-DF2": -6.79, "RPBE": -6.09, "ωB97M-V": -7.31}, {"member": "Cl", "note": "Its own record lists a doubt. A search for the etchant's first reaction there has a record of its own.", "r²SCAN+rVV10": -1.58, "HSE06-D3(BJ)": -1.46, "rev-vdW-DF2": -1.42, "RPBE": -0.05, "ωB97M-V": -1.74}]}, {"quantity": "the adsorption energy, in eV", "methods_and_checks": [{"for": ["Cl"], "about": "Plane-wave PAW DFT on slabs in the DFT code, with no zero-point terms. A learned potential proposed the structures, r²SCAN+rVV10 converged them, and any other method is a single point on those. Where 17 saddles from the same search were set against experiments, mostly for small molecules on silicon and metals, r²SCAN+rVV10's energy from the gas was off by 0.38 eV on average (70% of their mean size), and too low in 16. Against seven measured activation energies of eliminations from silanes, halodisilanes and germanes in the gas, r²SCAN+rVV10 with zero-point terms was off by 0.18 eV on average (8%), and missed our mark on the changes between like reactions (0.28 eV off, or about 100% of their mean size). On those molecules ωB97M-V (7%) and CCSD(T) (5%) met our marks. The highest step of one atom's removal didn't predict the measured activation energies of eight whole etches of Si and SiO₂, and missed our mark. Three of those, all by halogens or their atoms, had a stage for which no path to a stable product was found, and the other five were off by 0.8 eV on average (about 80%). RPBE has no dispersion term, so can put a state that dispersion binds, as it does a large adsorbed molecule, far too high. The methods' agreement is therefore also counted without it."}, {"for": ["Br"], "about": "Plane-wave PAW DFT on slabs in the DFT code, with no zero-point terms. A learned potential proposed the structures, r²SCAN+rVV10 converged them, and any other method is a single point on those. Where 17 saddles from the same search were set against experiments, mostly for small molecules on silicon and metals, r²SCAN+rVV10's energy from the gas was off by 0.38 eV on average (70% of their mean size), and too low in 16. Against seven measured activation energies of eliminations from silanes, halodisilanes and germanes in the gas, r²SCAN+rVV10 with zero-point terms was off by 0.18 eV on average (8%), and missed our mark on the changes between like reactions (0.28 eV off, or about 100% of their mean size). On those molecules ωB97M-V (7%) and CCSD(T) (5%) met our marks. The highest step of one atom's removal didn't predict the measured activation energies of eight whole etches of Si and SiO₂, and missed our mark. Three of those, all by halogens or their atoms, had a stage for which no path to a stable product was found, and the other five were off by 0.8 eV on average (about 80%). RPBE has no dispersion term, so can put a state that dispersion binds, as it does a large adsorbed molecule, far too high. The methods' agreement is therefore also counted without it. A value “on a cluster” is a hybrid's on the slab, corrected to the named method on a cluster that is cut from it, and so isn't independent of that hybrid's."}], "members": [{"member": "Cl", "note": "Its own record lists a doubt. A search for the etchant's first reaction there has a record of its own.", "r²SCAN+rVV10": -0.18, "HSE06-D3(BJ)": -0.19, "rev-vdW-DF2": -0.16, "RPBE": 0.12, "ωB97M-V": -0.17}]}]}